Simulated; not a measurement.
{"formula": "Cu2Ag2Au7", "space_group": "Imm2", "property": "Bader charges", "method": {"name": "r²SCAN, with Bader's analysis of the density", "program": "our DFT code", "known_error": "In our tests on over 100 crystals, our DFT code's and VASP's mean charges of an element differed by 0.01 e in the median, and by about 0.3 e at most, in perchlorates, where our DFT code's match a calculation with all the electrons."}, "notes": ["Sites are numbered by element in the order of the structure's list, and are given only where an element's atoms differ by 0.05 e or more.", "A Bader charge is not an oxidation state: in a salt it's usually smaller, and in an alloy it also counts how the atoms share the space.", "Our own script averages the atoms' charges, and gives any maximum of the density on a bond between two like atoms of a non-metal or metalloid to those atoms.", "Electrons between the atoms, as in an electride, count as an atom's unless the density has a maximum there.", "The values leave out spin–orbit coupling."], "structure": {"cell": {"a": 4.436, "b": 12.163, "c": 6.914}, "sites": [["Cu", "2a", 0, 0, 0], ["Cu", "2b", 0, 0.5, 0.1842], ["Ag", "4d", 0, 0.2046, 0.1893], ["Au", "2a", 0, 0, 0.3926], ["Au", "4d", 0, 0.1449, 0.7118], ["Au", "4d", 0, 0.3607, 0.9022], ["Au", "4d", 0, 0.3752, 0.4852]], "relaxed_in": "r²SCAN", "starting_structure": "a calculated one from the Alexandria database"}, "values": {"mean_charges_e": {"Cu": 0.39, "Ag": 0.25, "Au": -0.18}, "charges_of_unlike_sites_e": {"Au1": -0.14, "Au2": -0.17, "Au3": -0.16, "Au4": -0.24}, "mean_basin_volumes_Å3": {"Cu": 11.3, "Ag": 15.3, "Au": 19.0}}, "ground_state": {"method": "r²SCAN", "program": "our DFT code", "energy_above_hull_meV_per_atom": 84, "magnetic_order": "none"}, "run_times": {"this_property": ["Our DFT code, r²SCAN single point with Bader charges (11 atoms, 480 k-points): 2.5 min on 4 vCPUs (Intel Xeon)."]}}